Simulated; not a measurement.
{"formula": "Hf2(CN2)N2", "space_group": "P-3m1", "property": "spin–orbit splittings at the band edges", "method": {"name": "r²SCAN with spin–orbit coupling", "program": "dft", "known_error": "In our tests on 11 semiconductors with no atom heavier than tellurium, r²SCAN's split-off energies were typically 5% under the measured ones (in Carrier and Wei, arXiv:cond-mat/0403409), while its gaps are usually too narrow, and its spin splittings have had only one test against measurement (Sakano et al., arXiv:1205.3005)."}, "notes": ["The bands, and so the gap, were made self-consistent with spin–orbit coupling, with no atom moved.", "The crystal has an inversion, which with time reversal keeps every level twofold, so no band's spins are split.", "Coordinates of k are in the reciprocal axes of the conventional cell.", "The remaining notes are on the crystal's structure and ground state.", "The gap in r²SCAN is typically 20 to 30% too narrow, by our tests."], "values": {"r²SCAN_gap_without_the_coupling_eV": 2.8, "r²SCAN_gap_with_the_coupling_eV": 2.79, "valence_top_at": "near k = (0, 0.09, 0.02)", "conduction_bottom_at": "K", "valence_spin_splitting_meV": 0, "valence_spin_splitting_coefficient_α_eV_Å": 0, "conduction_spin_splitting_meV": 0, "conduction_spin_splitting_coefficient_α_eV_Å": 0}, "structure": {"cell": {"a": 3.515, "c": 8.041}, "sites": [["Hf", "2d", "1/3", "2/3", 0.3358], ["C", "1a", 0, 0, 0], ["N", "2c", 0, 0, 0.1524], ["N", "2d", "1/3", "2/3", 0.6057]], "relaxed_in": "r²SCAN", "starting_structure": "a calculated one, made by putting other elements into a structure from the Materials Project or the Crystallography Open Database and relaxing it with the learned potential PET-OMat"}, "ground_state": {"method": "r²SCAN", "program": "dft", "energy_above_hull_meV_per_atom": 0, "magnetic_order": "none"}, "notes_on_the_results": {"notes": ["Without the coupling, neither edge is a threefold level that lies clear of the other bands, so no split-off energy is given."]}, "run_times": {"this_property": ["r²SCAN+SOC single point with band energies (7 atoms, 144 k-points, with a search for the band edges): 86 s on 16 vCPUs (Intel Xeon)."]}}